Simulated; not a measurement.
{"series": "Core levels after adsorption of pyridine on hydroxylated Al₂O₃", "what_changes": "its form and face", "about": "These values are gathered from the members' own records, and the series may have further members that aren't given here. A pair of members is compared in the methods that have both. The methods disagree on it if two put it in opposite orders, each by more than any stated margin, and it's otherwise too close to tell if one is within that margin. Signs are counted likewise. A percentage is null where the mean size is within the margin. Agreement between methods doesn't show that they're right.", "quantities": [{"quantity": "N 1s binding energy from the clean face's vacuum level, in eV", "methods_and_checks": ["Plane-wave PAW DFT in VASP 6.6.1, as the difference of total energies with and without a core hole, corrected on a surface for the hole's periodic images. Each functional takes the same structure, which r²SCAN+rVV10 in our DFT code relaxed, mostly from a learned potential's proposal. Each element's binding energies are tied to one measured line, so the functionals' agreement on their size shows little, and it's their changes between members that test them. The runs have a frozen core, and on our test molecules r²SCAN's 2p shifts of Al, Si, P and S were on average 6 to 7% larger than all-electron PySCF's, by up to 0.6 eV, and some metals' were off by as large a share or more. A small shift whose initial- and final-state parts nearly cancel can be off by a larger one. A member with unlike atoms of an element gives the sort that its note names. Unless the quantity names an element, that atom can be of another element from one member to the next, as the one that binds comes first. Outside metals each face has its own zero, its vacuum level, so a change of binding energy between faces includes that of their potentials, and spectra wouldn't show it as it stands. Members can differ in their site and coverage, and their own records have the known errors."], "members": [{"member": "hydroxylated α-Al₂O₃(1-102), with 4.1 terminal OH and 4.1 bridging OH per nm²", "note": "1s of N in pyridine, bonded to 2 C, and to Al of the surface", "r²SCAN": 404.65, "HSE06": 404.71, "PBEsol": 404.67}, {"member": "amorphous Al₂O₃ with 7.2 OH per nm²", "note": "1s of N in pyridine, bonded to 2 C, and to Al of the surface", "r²SCAN": 405.54, "HSE06": 405.61, "PBEsol": 405.57}], "agreement": {"margin": 0.1, "all methods": {"on_each_member's_sign": {"agree": 2, "disagree": 0}, "on_each_pair's_order": {"agree": 1, "disagree": 0}}, "HSE06 against r²SCAN": {"on_each_member's_sign": {"agree": 2, "disagree": 0}, "on_each_pair's_order": {"agree": 1, "disagree": 0}, "mean_difference": 0.065, "mean_absolute_difference_as_percent_of_the_mean_size": 0.0, "mean_absolute_difference_in_changes_between_members_as_percent_of_their_mean_size": 1.1}, "PBEsol against r²SCAN": {"on_each_member's_sign": {"agree": 2, "disagree": 0}, "on_each_pair's_order": {"agree": 1, "disagree": 0}, "mean_difference": 0.025, "mean_absolute_difference_as_percent_of_the_mean_size": 0.0, "mean_absolute_difference_in_changes_between_members_as_percent_of_their_mean_size": 1.1}}}, {"quantity": "shift from free pyridine's N bonded to 2 C, in eV", "methods_and_checks": ["Plane-wave PAW DFT in VASP 6.6.1, as the difference of total energies with and without a core hole, corrected on a surface for the hole's periodic images. Each functional takes the same structure, which r²SCAN+rVV10 in our DFT code relaxed, mostly from a learned potential's proposal. Each element's binding energies are tied to one measured line, so the functionals' agreement on their size shows little, and it's their changes between members that test them. The runs have a frozen core, and on our test molecules r²SCAN's 2p shifts of Al, Si, P and S were on average 6 to 7% larger than all-electron PySCF's, by up to 0.6 eV, and some metals' were off by as large a share or more. A small shift whose initial- and final-state parts nearly cancel can be off by a larger one. A member with unlike atoms of an element gives the sort that its note names. Unless the quantity names an element, that atom can be of another element from one member to the next, as the one that binds comes first. Outside metals each face has its own zero, its vacuum level, so a change of binding energy between faces includes that of their potentials, and spectra wouldn't show it as it stands. Members can differ in their site and coverage, and their own records have the known errors."], "members": [{"member": "hydroxylated α-Al₂O₃(1-102), with 4.1 terminal OH and 4.1 bridging OH per nm²", "note": "1s of N in pyridine, bonded to 2 C, and to Al of the surface; counted from free pyridine's N bonded to 2 C", "r²SCAN": 0.07, "HSE06": 0.1, "PBEsol": -0.01}, {"member": "amorphous Al₂O₃ with 7.2 OH per nm²", "note": "1s of N in pyridine, bonded to 2 C, and to Al of the surface; counted from free pyridine's N bonded to 2 C", "r²SCAN": 0.96, "HSE06": 0.99, "PBEsol": 0.89}], "agreement": {"margin": 0.1, "all methods": {"on_each_member's_sign": {"agree": 1, "disagree": 0, "too_close_to_tell": 1}, "on_each_pair's_order": {"agree": 1, "disagree": 0}}, "HSE06 against r²SCAN": {"on_each_member's_sign": {"agree": 1, "disagree": 0, "too_close_to_tell": 1}, "on_each_pair's_order": {"agree": 1, "disagree": 0}, "mean_difference": 0.03, "mean_absolute_difference_as_percent_of_the_mean_size": 5.8, "mean_absolute_difference_in_changes_between_members_as_percent_of_their_mean_size": 0.0}, "PBEsol against r²SCAN": {"on_each_member's_sign": {"agree": 1, "disagree": 0, "too_close_to_tell": 1}, "on_each_pair's_order": {"agree": 1, "disagree": 0}, "mean_difference": -0.075, "mean_absolute_difference_as_percent_of_the_mean_size": 14.6, "mean_absolute_difference_in_changes_between_members_as_percent_of_their_mean_size": 1.1}}}, {"quantity": "C 1s binding energy from the clean face's vacuum level, in eV", "methods_and_checks": ["Plane-wave PAW DFT in VASP 6.6.1, as the difference of total energies with and without a core hole, corrected on a surface for the hole's periodic images. Each functional takes the same structure, which r²SCAN+rVV10 in our DFT code relaxed, mostly from a learned potential's proposal. Each element's binding energies are tied to one measured line, so the functionals' agreement on their size shows little, and it's their changes between members that test them. The runs have a frozen core, and on our test molecules r²SCAN's 2p shifts of Al, Si, P and S were on average 6 to 7% larger than all-electron PySCF's, by up to 0.6 eV, and some metals' were off by as large a share or more. A small shift whose initial- and final-state parts nearly cancel can be off by a larger one. A member with unlike atoms of an element gives the sort that its note names. Unless the quantity names an element, that atom can be of another element from one member to the next, as the one that binds comes first. Outside metals each face has its own zero, its vacuum level, so a change of binding energy between faces includes that of their potentials, and spectra wouldn't show it as it stands. Members can differ in their site and coverage, and their own records have the known errors."], "members": [{"member": "hydroxylated α-Al₂O₃(1-102), with 4.1 terminal OH and 4.1 bridging OH per nm²", "note": "1s of C in pyridine, bonded to H, N and C", "r²SCAN": 290.71, "HSE06": 290.81, "PBEsol": 290.67}, {"member": "amorphous Al₂O₃ with 7.2 OH per nm²", "note": "1s of C in pyridine, bonded to H, N and C; its own record has a doubt. Its energy was slow to settle, probably as electrons drifted into a level that the hole pulls down, so every functional's value may include some or all of that transfer. Its values, but for PBEsol's, are from a second start, which stops sooner, with less transfer of electrons, and where a transfer is real the first may be the better.", "HSE06": 291.69, "PBEsol": 291.51}]}, {"quantity": "shift from free pyridine's C bonded to H, N and C, in eV", "methods_and_checks": ["Plane-wave PAW DFT in VASP 6.6.1, as the difference of total energies with and without a core hole, corrected on a surface for the hole's periodic images. Each functional takes the same structure, which r²SCAN+rVV10 in our DFT code relaxed, mostly from a learned potential's proposal. Each element's binding energies are tied to one measured line, so the functionals' agreement on their size shows little, and it's their changes between members that test them. The runs have a frozen core, and on our test molecules r²SCAN's 2p shifts of Al, Si, P and S were on average 6 to 7% larger than all-electron PySCF's, by up to 0.6 eV, and some metals' were off by as large a share or more. A small shift whose initial- and final-state parts nearly cancel can be off by a larger one. A member with unlike atoms of an element gives the sort that its note names. Unless the quantity names an element, that atom can be of another element from one member to the next, as the one that binds comes first. Outside metals each face has its own zero, its vacuum level, so a change of binding energy between faces includes that of their potentials, and spectra wouldn't show it as it stands. Members can differ in their site and coverage, and their own records have the known errors."], "members": [{"member": "hydroxylated α-Al₂O₃(1-102), with 4.1 terminal OH and 4.1 bridging OH per nm²", "note": "1s of C in pyridine, bonded to H, N and C; counted from free pyridine's C bonded to H, N and C", "r²SCAN": -0.63, "HSE06": -0.58, "PBEsol": -0.72}, {"member": "amorphous Al₂O₃ with 7.2 OH per nm²", "note": "1s of C in pyridine, bonded to H, N and C; counted from free pyridine's C bonded to H, N and C; its own record has a doubt. Its energy was slow to settle, probably as electrons drifted into a level that the hole pulls down, so every functional's value may include some or all of that transfer. Its values, but for PBEsol's, are from a second start, which stops sooner, with less transfer of electrons, and where a transfer is real the first may be the better.", "HSE06": 0.3, "PBEsol": 0.11}]}, {"quantity": "shift from free pyridine's C bonded to H and 2 C, in eV", "methods_and_checks": ["Plane-wave PAW DFT in VASP 6.6.1, as the difference of total energies with and without a core hole, corrected on a surface for the hole's periodic images. Each functional takes the same structure, which r²SCAN+rVV10 in our DFT code relaxed, mostly from a learned potential's proposal. Each element's binding energies are tied to one measured line, so the functionals' agreement on their size shows little, and it's their changes between members that test them. The runs have a frozen core, and on our test molecules r²SCAN's 2p shifts of Al, Si, P and S were on average 6 to 7% larger than all-electron PySCF's, by up to 0.6 eV, and some metals' were off by as large a share or more. A small shift whose initial- and final-state parts nearly cancel can be off by a larger one. A member with unlike atoms of an element gives the sort that its note names. Unless the quantity names an element, that atom can be of another element from one member to the next, as the one that binds comes first. Outside metals each face has its own zero, its vacuum level, so a change of binding energy between faces includes that of their potentials, and spectra wouldn't show it as it stands. Members can differ in their site and coverage, and their own records have the known errors."], "members": [{"member": "hydroxylated α-Al₂O₃(1-102), with 4.1 terminal OH and 4.1 bridging OH per nm²", "note": "1s of C in pyridine, bonded to H and 2 C; the mean of 2 at -0.60 and 1 at -0.40 in r²SCAN; counted from free pyridine's C bonded to H and 2 C (the mean of 2 such atoms, at 290.70 eV in r²SCAN) and free pyridine's C bonded to H and 2 C (the one at 291.01 eV in r²SCAN, 1.39 and 1.39 Å from its heavy neighbours)", "r²SCAN": -0.53, "HSE06": -0.49, "PBEsol": -0.63}, {"member": "amorphous Al₂O₃ with 7.2 OH per nm²", "note": "1s of C in pyridine, bonded to H and 2 C; counted from free pyridine's C bonded to H and 2 C (the one at 290.70 eV in r²SCAN, 1.39 and 1.39 Å from its heavy neighbours). Of its like atoms that share a line, only the one with the hole gives the shift. They differ in the gas, so a step to another member can include a change of atom.", "r²SCAN": 0.32, "HSE06": 0.35, "PBEsol": 0.23}], "agreement": {"margin": 0.1, "all methods": {"on_each_member's_sign": {"agree": 2, "disagree": 0}, "on_each_pair's_order": {"agree": 1, "disagree": 0}}, "HSE06 against r²SCAN": {"on_each_member's_sign": {"agree": 2, "disagree": 0}, "on_each_pair's_order": {"agree": 1, "disagree": 0}, "mean_difference": 0.035, "mean_absolute_difference_as_percent_of_the_mean_size": 8.2, "mean_absolute_difference_in_changes_between_members_as_percent_of_their_mean_size": 1.2}, "PBEsol against r²SCAN": {"on_each_member's_sign": {"agree": 2, "disagree": 0}, "on_each_pair's_order": {"agree": 1, "disagree": 0}, "mean_difference": -0.095, "mean_absolute_difference_as_percent_of_the_mean_size": 22.4, "mean_absolute_difference_in_changes_between_members_as_percent_of_their_mean_size": 1.2}}}, {"quantity": "shift from the substrate's own line, of a surface atom that the species has changed, in eV", "methods_and_checks": ["Plane-wave PAW DFT in VASP 6.6.1, as the difference of total energies with and without a core hole, corrected on a surface for the hole's periodic images. Each functional takes the same structure, which r²SCAN+rVV10 in our DFT code relaxed, mostly from a learned potential's proposal. Each element's binding energies are tied to one measured line, so the functionals' agreement on their size shows little, and it's their changes between members that test them. The runs have a frozen core, and on our test molecules r²SCAN's 2p shifts of Al, Si, P and S were on average 6 to 7% larger than all-electron PySCF's, by up to 0.6 eV, and some metals' were off by as large a share or more. A small shift whose initial- and final-state parts nearly cancel can be off by a larger one. A member with unlike atoms of an element gives the sort that its note names. Unless the quantity names an element, that atom can be of another element from one member to the next, as the one that binds comes first. Outside metals each face has its own zero, its vacuum level, so a change of binding energy between faces includes that of their potentials, and spectra wouldn't show it as it stands. Members can differ in their site and coverage, and their own records have the known errors."], "members": [{"member": "hydroxylated α-Al₂O₃(1-102), with 4.1 terminal OH and 4.1 bridging OH per nm²", "note": "2p3/2 of surface Al bonded to 5 O, and to N of the species", "r²SCAN": 0.11, "HSE06": 0.14, "PBEsol": 0.11}, {"member": "amorphous Al₂O₃ with 7.2 OH per nm²", "note": "2p3/2 of surface Al bonded to 5 O, and to N of the species", "r²SCAN": 0.48, "HSE06": 0.49, "PBEsol": 0.45}], "agreement": {"margin": 0.1, "all methods": {"on_each_member's_sign": {"agree": 2, "disagree": 0}, "on_each_pair's_order": {"agree": 1, "disagree": 0}}, "HSE06 against r²SCAN": {"on_each_member's_sign": {"agree": 2, "disagree": 0}, "on_each_pair's_order": {"agree": 1, "disagree": 0}, "mean_difference": 0.02, "mean_absolute_difference_as_percent_of_the_mean_size": 6.8, "mean_absolute_difference_in_changes_between_members_as_percent_of_their_mean_size": 5.4}, "PBEsol against r²SCAN": {"on_each_member's_sign": {"agree": 2, "disagree": 0}, "on_each_pair's_order": {"agree": 1, "disagree": 0}, "mean_difference": -0.015, "mean_absolute_difference_as_percent_of_the_mean_size": 5.1, "mean_absolute_difference_in_changes_between_members_as_percent_of_their_mean_size": 8.1}}}]}